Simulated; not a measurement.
{"formula": "BiInO2", "space_group": "P6_3/mmc", "property": "pair of antisites", "of": {"defect": "Bi and In on each other's sites", "charge": 0}, "method": {"name": "r²SCAN supercell, relaxed in a fixed cell", "program": "dft", "known_error": "It wasn't checked against measurement; in our tests larger cells changed it by up to 0.52 eV, and may change it by more where the two atoms aren't neighbours or leave their sites."}, "notes": ["Two nearby atoms of unlike elements, from among Bi and In, were exchanged in a supercell of 72 atoms that repeats every 10.0 Å, and all atoms were relaxed in the fixed cell.", "The values leave out spin–orbit coupling."], "structure": {"cell": {"a": 3.347, "c": 13.818}, "sites": [["Bi", "2c", "1/3", "2/3", 0.25], ["In", "2a", 0, 0, 0], ["O", "4f", "1/3", "2/3", 0.0779]], "relaxed_in": "r²SCAN", "starting_structure": "a calculated one from the Alexandria database"}, "values": {"energy_to_exchange_two_nearby_atoms_eV": 1.56}, "ground_state": {"method": "r²SCAN", "program": "dft", "energy_above_hull_meV_per_atom": 67, "magnetic_order": "none"}, "notes_on_the_results": {"notes": ["The pair is Bi–In (3.96 Å), whose exchange takes 1.56 eV.", "The mean distance to the atoms that were nearest to each site goes from 2.38 to 2.35 Å with In on Bi's site (2 O) and from 2.21 to 2.35 Å with Bi on In's site (6 O).", "The final run's finer k-points lowered the swap's energy by 0.40 eV, which is included. A learned potential (PET-OMat) gave DFT its first guess, and found no other low minimum by pushing the atoms around this pair, leaving aside any in which it goes back.", "The remaining notes are on the crystal's structure and ground state.", "Spin–orbit coupling takes the ground state's density of states at the Fermi level from 0.13 to 0.16 per eV per atom."]}, "run_times": {"this_property": ["The learned potential PET-OMat, relaxations of a supercell with an antisite pair (72 atoms, 1 defect position): 42 s on 16 vCPUs (AMD EPYC).", "r²SCAN relaxation in a fixed cell, 2 runs (72 atoms, 18 k-points): 42 s (5 steps) and 1.8 min (6 steps) on 16 vCPUs.", "r²SCAN single point, 2 runs (8 atoms): 6 s (162 k-points) and 18 s (1,620 k-points) on 4 vCPUs (Intel Xeon 6975P-C).", "r²SCAN single point (72 atoms, 180 k-points): 2.8 min on 16 vCPUs (AMD EPYC).", "Together these used 98 vCPU-minutes.", "Its runs, timed or not, include those on the perfect crystal."]}}